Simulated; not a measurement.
{"formula": "MgAgGa4", "space_group": "P2/m", "property": "relaxed structure and formation energy", "method": {"name": "r²SCAN", "program": "dft", "known_error": "On alloys and other crystals with few anions or none in our tests, it missed measured formation enthalpies by 0.05 eV per atom and volumes by 1.5% on average. Its competing phases and elements may have used any of our builds. Put on one zero, their energies agreed within 0.13 meV per atom in nine of ten, but about one magnetic run in fifty ended in another state."}, "notes": ["The hull is built from a list of measured and predicted phases of these elements, in the same method. Most of those were relaxed by a learned potential and then loosely by DFT, which in a few left the potential's cell as it was.", "In our tests the cohesive energies of 22 transition metals missed by 0.4 eV per atom on average, and a compound carries its elements' errors in proportion.", "The states at the Fermi level are averaged over about 0.1 eV.", "A label such as Ga1 counts that element's sites, in the structure's order.", "The formation energy is relative to hcp Mg, fcc Ag and α-Ga.", "Our list of phases has no other structure of this formula, so none was compared."], "structure": {"cell": {"a": 3.966, "b": 3.101, "c": 8.694, "beta": 90.73}, "sites": [["Mg", "1a", 0, 0, 0], ["Ag", "1h", 0.5, 0.5, 0.5], ["Ga", "2m", 0.0003, 0, 0.6635], ["Ga", "2n", 0.4999, 0.5, 0.8232]], "relaxed_in": "r²SCAN", "before_relaxation": {"source": "a calculated one from the Alexandria database", "space_group": "P2/m", "cell": {"a": 3.953, "b": 3.229, "c": 8.711, "beta": 91.29}, "sites": [["Mg", "1a", 0, 0, 0], ["Ag", "1h", 0.5, 0.5, 0.5], ["Ga", "2m", 0.0041, 0, 0.6645], ["Ga", "2n", 0.4982, 0.5, 0.8267]]}}, "values": {"formation_energy_eV_per_atom": 0.024, "energy_above_hull_meV_per_atom": 108, "cohesive_energy_eV_per_atom": 2.63, "band_gap_eV": 0.0, "states_at_fermi_level_per_eV_per_atom": 0.31, "unenhanced_sommerfeld_coefficient_mJ_per_K2_per_mol_of_atoms": 0.74, "density_g_per_cm3": 6.38, "volume_Å3_per_atom": 17.82, "magnetic_order": "none", "dimensions_of_bonding": 3, "is_polar": false, "nearest_neighbours_Å": {"Ag–Ga": 2.81, "Ga–Ga": 2.84, "Mg–Ga": 2.93}, "neighbours": {"Mg": "10 Ga (2 at 2.93, 4 at 2.94 and 4 at 2.96 Å) and 2 Mg at 3.10 Å [cuboctahedron]", "Ag": "10 Ga (2 at 2.81, 4 at 2.88 and 4 at 2.90 Å) and 2 Ag at 3.10 Å [cuboctahedron]", "Ga1": "7 Ga at 2.84 to 3.10 Å, 4 Ag (2 at 2.88 and 2 at 2.90 Å) and 1 Mg at 2.93 Å [cuboctahedron]", "Ga2": "1 Ag at 2.81 Å, 7 Ga at 2.86 to 3.10 Å and 4 Mg (2 at 2.94 and 2 at 2.96 Å) [cuboctahedron]"}, "lowest_mixture_of_other_formulas": [{"formula": "Mg2Ga5", "space_group": "I4/mmm", "share_of_atoms": 0.583, "formation_energy_eV_per_atom": -0.137, "structure_is_from": "the Materials Project"}, {"formula": "Ag3Ga", "space_group": "R3", "share_of_atoms": 0.222, "formation_energy_eV_per_atom": -0.014, "structure_is_by_analogy": true}, {"formula": "Ga", "share_of_atoms": 0.194}], "energy_above_that_mixture_meV_per_atom": 108}, "notes_on_the_results": {"notes": ["DFT reaches this structure both by itself and after a learned potential has taken the relaxation's first steps. No distortion of lower symmetry was looked for, except any that an order of spins or orbitals brings, so the crystal may be unstable against one.", "No moments survive from a start with parallel spins."]}, "run_times": {"relaxation_and_ground_state": ["The learned potential PET-MAD, first guess at the structure, which DFT may not use (6 atoms): 16 s on 4 vCPUs (AMD EPYC).", "r²SCAN single point, 5 runs (6 atoms): from 8 s (80 k-points, spin-polarised) to 21 s (792 k-points) on 4 vCPUs (AMD EPYC), summing to 64 s.", "r²SCAN relaxation, 2 runs (6 atoms): 14 s (336 k-points, 9 steps) and 14 s (792 k-points, 5 steps) on 16 vCPUs (AMD EPYC).", "r²SCAN relaxation (6 atoms, 120 k-points, 8 steps): 15 s on 4 vCPUs (AMD EPYC).", "r²SCAN single point with band energies (6 atoms, 384 k-points, bands at 543 k-points): 10 s on 16 vCPUs (AMD EPYC).", "Together these used 16 vCPU-minutes."]}}